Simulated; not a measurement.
{"formula": "CuZn2AlTe4", "space_group": "I-42m", "property": "point defect", "of": {"defect": "Mg on Cu's site"}, "method": {"name": "HSE06 supercell at one k-point, with the atoms held where r²SCAN+rVV10 left them after a search in PBEsol, and corrected for its size", "program": "VASP 6.6.1, with our DFT code for the band gap and the permittivities, and pydefect 0.10.1 for the correction", "known_error": "Twenty donors' levels were 0.13 eV from measured ones on average, but the eight deeper than 0.1 eV were 0.3 off and the worst 1.2."}, "notes": ["Charges from +1 to −1 were calculated, in a supercell of 48 atoms whose images lie 11.3 Å apart. There, at one mean-value k-point, away from Γ, VASP relaxed nine defect structures with PBEsol, and then, with r²SCAN+rVV10, the best at each charge that the defect held. A relaxation stops, often at its first step in the second functional, once it is predicted to gain under 4 meV more in the first or 8 meV in the second, and that gain is counted. One that runs out of steps may have up to 50 meV left. The size correction (after Kumagai and Oba) uses a static permittivity of 10.2 to 10.3 by axis.", "This Mg has its usual valence at a charge of +1, so at −1 the last electrons may be trapped on the host's atoms beside it, or lie in its own 3s shell. Only the nearest neighbours are listed, so longer bonds may be left out.", "The remaining notes are on the crystal's structure and ground state.", "r²SCAN+rVV10 puts Cu's and Ag's filled d levels too high, so such a compound's gap is typically 0.6 to 1.1 eV too narrow, and can close.", "With spin–orbit coupling a gap in r²SCAN+rVV10 is usually too narrow, so it needn't be nearer the real one than the gap without."], "caution": "Some of these results are doubtful; see the notes after them.", "structure": {"cell": {"a": 6.049, "c": 12.053}, "sites": [["Cu", "2a", 0, 0, 0], ["Zn", "4d", 0, 0.5, 0.25], ["Al", "2b", 0, 0, 0.5], ["Te", "8i", 0.2457, 0.2457, 0.1226]], "relaxed_in": "r²SCAN+rVV10", "starting_structure": "a calculated one from the Alexandria database"}, "values": {"host_band_gap_eV": 2.26, "stable_charges": [1, -1], "transition_levels": [{"charges": "+1/-1", "above_valence_band_eV": 2.09, "below_conduction_band_eV": 0.17}]}, "ground_state": {"method": "r²SCAN+rVV10", "program": "our DFT code", "energy_above_hull_meV_per_atom": 0, "magnetic_order": "none"}, "notes_on_the_results": {"notes": ["VASP then ran HSE06 on three of the defect's structures and on the perfect cell, with the atoms held. Those are the states that were stable in r²SCAN or might become so, and the hybrid hasn't tested any other charge. The valence-band top is the perfect cell's highest level, moved by r²SCAN's step from its k-point to the true top, and the gap of 2.3 eV is HSE06's by our DFT code. These values leave out spin–orbit coupling, which narrows the ground state's gap by 0.18 eV.", "As the Fermi level rises through the gap, the defect's charge goes from +1 to −1. (+1/−1) lies 2.09 eV above the valence-band top and 0.17 eV below the conduction-band bottom. It takes more than one electron at once (negative U), and there the charge 0 lies 0.15 eV higher by a hydrogen-like estimate.", "Counting from the valence-band top, the study from r²SCAN+rVV10's energies, in the same gap, has (+1/−1) at 2.06 eV.", "At a charge of +1, it has 4 Te at 2.73 Å, where Cu had 4 Te at 2.57 Å. At a charge of −1, it has 4 Te at 2.75 to 2.84 Å and 1 Al at 2.82 Å, where Cu had 4 Te at 2.57 Å, and one Al atom has moved 1.8 Å towards the defect's site.", "At a charge of −1 at least one starting structure didn't settle, or rearranged the whole cell, and is left out."]}, "run_times": {"this_property": ["Our DFT code, r²SCAN single point, 2 runs (8 atoms): 7 s (75 k-points) and 10 s (200 k-points) on 4 vCPUs (AMD EPYC).", "Our DFT code, r²SCAN single point with band energies, 3 runs (8 atoms, 75 k-points): from 7 s (bands at 13 k-points) to 11 s (bands at 49 k-points) on 4 vCPUs (AMD EPYC), summing to 27 s.", "Our DFT code, HSE06 single point with band energies (8 atoms, 75 k-points, bands at 4 k-points): 73 s on 16 vCPUs (AMD EPYC).", "Our DFT code, r²SCAN DFPT Γ-point phonons, permittivity and Born charges with their ground state (8 atoms, 75 k-points, 7×7×7 k-mesh for the density and further k-points of its own for the field's response): 34 s on 16 vCPUs (AMD EPYC).", "pydefect, finite-size charge corrections, 15 runs: 2 to 3 s each on 4 vCPUs (AMD EPYC), summing to 38 s.", "Its runs, timed or not, include those on the perfect crystal, and the semilocal search for the defect's structures."]}}